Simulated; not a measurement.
{"material": "amorphous SiO₂/largely crystalline HfO₂ with an oxide layer of 75% Tc and 25% Te", "family": "dipole layers between amorphous silica and largely crystalline hafnia", "design": {"dopant": "Te", "codopant": "Tc", "share": 75}, "added_cations_1e14_per_cm2": {"Tc": 5.44, "Te": 1.81}, "method": "Learned potentials made this structure. NEP89 quenched the two films, and PET-MAD relaxed them, and then, with every mass set to 25 u, melted the middle of the stack at 5000 K, held it at 3200 K for 4.5 ps, cooled it to 1400 K in 9 ps and then to 100 K, and relaxed it. r²SCAN at 500 eV (PAW, Γ point, dipole correction) then relaxed it for up to 12 steps, towards 0.12 eV/Å. Atoms tagged 0 stayed where the potentials put them, and those tagged 2 moved as one body. The undoped stacks' and crystalline oxides' values were calculated beforehand in the DFT code, with the same PAW files. A threshold shift is the vacuum step of a blank, which is the same stack with a layer of HfO₂, less this stack's. In trials with Tc alone, no chain of bonds joined the silica to the hafnia in 8 of 11 cells. The shift of such a cell is that of two separate faces with the oxide between them, and not of a bonded gate stack.", "check_against_measurements": "This method missed its check: for six elements, differences between mean shifts were 0.32 V off, where 0.25 was allowed and predicting no change gives 0.44. That supports a large change's direction, and not its size. The other quantities are unchecked. No measured shift was compared for Tc. No measured shift was compared for Te.", "limits": "There is no silicon channel, gate metal or fixed charge, and the layer was put at the interface by hand. The potentials have no explicit long-range electrostatics. PET-MAD's energies favour large dipoles more than r²SCAN's do, so it probably exaggerates differences between layers. The slab's free faces can set its gap. The melt's height is fixed by an assumed volume for each oxide, which the added thickness mostly repeats.", "note": "This is one small glass. Its step scatters from glass to glass by 0.6 to 1.2 V, depending on the layer, so only the mean of many is a prediction. A state's shares are as the DFT code divides it among the atoms, and another division would give other shares.", "zero_of_the_shifts": "The blank only adds HfO₂ to HfO₂, which should shift nothing, yet its vacuum step lies 0.26 ± 0.05 V from that of the stack with no layer, for an unknown cause. So the zero of these shifts is unsure by about that much, and those from the blank were mostly more negative than the measured ones.", "r2SCAN": {"vacuum_step_hafnia_less_silica_eV": -1.987, "slab_gap_eV": 0.934, "highest_filled_state_shares": {"O": 0.89, "Si": 0.01, "Hf": 0.0, "Tc": 0.0, "Te": 0.1}, "lowest_empty_state_shares": {"O": 0.47, "Si": 0.0, "Hf": 0.02, "Tc": 0.49, "Te": 0.02}, "threshold_shift_V": 0.361, "largest_force_left_eV_per_angstrom": 1.09, "dopants": {"Tc": {"effective_coordination_number": 3.88, "oxygen_bond_angstrom": 1.715, "share_of_its_oxygens_on_Si": 0.0, "share_of_its_oxygens_on_Hf": 0.33}, "Te": {"effective_coordination_number": 2.9, "oxygen_bond_angstrom": 1.871, "share_of_its_oxygens_on_Si": 0.67, "share_of_its_oxygens_on_Hf": 0.0}}, "Si_O_Si_bridges": 46, "oxygens_on_one_Si": 4, "O_O_bonds": 0}, "structure_from_the_learned_potentials": {"cell_angstrom": [10.5, 10.5, 32.0], "elements": "O Si O O O O O O O O O O O Si Si Si O O Si Si O O O O Si Si O Si Si O Si O Si O O O O Si O Si Si O O O Si O O O O O Si O O O O O O O Si O Si O Si O O Si Si Si Si O O O O Hf O O O Hf O O O Hf O O Hf O O Hf Hf O O Hf O O O O Hf O O O O Hf Hf O Hf O Hf Hf O Hf O O O Hf O O Hf O O Hf O O O Hf Hf O Hf O O O O Hf Hf O O Hf O O O O O Hf O O O O O Tc O O O Tc O O O O Tc O O O O Tc O O O O O O Te O Tc O Te O O O Tc", "tags": "100110001110111100110010000011100110110001111101011010011110000111001100121121222111221122211111122121222221211212221121221121112212211221112221111111111111111111111111111111111", "positions_angstrom": [[8.016, 8.924, 12.192], [8.002, 7.991, 6.163], [7.133, 3.147, 7.534], [7.826, 6.652, 9.644], [1.083, 5.686, 10.612], [8.863, 3.274, 5.626], [6.727, 7.056, 5.777], [1.797, 2.548, 8.613], [9.93, 7.151, 12.08], [6.921, 6.234, 13.295], [3.351, 6.685, 11.216], [3.029, 1.208, 6.699], [0.01, 9.742, 12.189], [6.729, 9.769, 11.784], [9.562, 3.294, 11.837], [3.016, 7.026, 12.806], [7.755, 9.486, 5.502], [6.931, 1.698, 5.278], [4.81, 4.19, 11.235], [4.0, 9.639, 12.406], [6.109, 5.636, 7.91], [7.339, 0.576, 7.638], [10.236, 3.346, 10.355], [2.779, 5.827, 8.515], [5.842, 5.8, 6.322], [6.678, 1.872, 8.405], [9.803, 2.257, 8.082], [6.895, 0.259, 6.079], [4.871, 9.183, 9.633], [1.636, 6.246, 13.148], [0.437, 5.907, 12.105], [10.271, 7.116, 8.294], [10.006, 3.238, 6.764], [1.918, 0.338, 15.188], [1.919, 1.078, 12.327], [5.298, 10.439, 6.081], [5.801, 5.218, 10.469], [6.922, 2.183, 11.34], [10.113, 4.796, 7.21], [2.876, 5.554, 6.915], [8.895, 7.682, 8.953], [7.382, 1.921, 9.822], [7.936, 3.316, 11.906], [6.303, 9.784, 10.186], [9.485, 8.624, 11.644], [4.145, 0.488, 13.317], [8.03, 8.326, 7.748], [3.361, 4.222, 10.506], [1.516, 6.285, 6.33], [5.514, 9.069, 12.584], [0.44, 0.736, 11.798], [4.183, 9.732, 8.247], [6.988, 0.823, 12.192], [0.881, 2.665, 6.114], [4.234, 6.1, 6.192], [9.411, 8.743, 10.032], [2.854, 8.634, 12.937], [3.8, 9.652, 10.776], [2.635, 5.638, 10.142], [3.01, 3.944, 6.722], [10.464, 6.344, 6.871], [6.355, 4.455, 5.507], [4.367, 0.51, 7.285], [10.165, 4.577, 12.602], [0.429, 0.88, 10.171], [6.247, 6.317, 9.376], [2.219, 2.569, 7.033], [7.271, 3.165, 5.922], [0.342, 2.254, 9.321], [5.246, 7.608, 9.414], [9.401, 7.14, 5.864], [5.075, 1.674, 8.187], [9.21, 4.043, 21.274], [9.172, 10.011, 26.295], [7.496, 1.911, 23.023], [7.245, 9.85, 22.466], [5.672, 8.548, 24.901], [7.601, 8.145, 21.178], [2.172, 0.771, 24.715], [2.173, 3.296, 24.903], [7.423, 0.805, 26.67], [3.938, 3.191, 21.255], [9.23, 3.586, 16.881], [5.611, 7.428, 21.177], [7.421, 7.429, 25.191], [3.921, 6.056, 26.662], [2.206, 4.364, 21.007], [2.214, 5.714, 22.62], [2.173, 10.013, 26.296], [3.924, 8.863, 26.722], [9.17, 0.765, 24.712], [7.282, 3.269, 21.318], [4.12, 6.731, 13.956], [0.27, 1.85, 22.868], [7.263, 5.718, 16.881], [7.443, 7.141, 23.014], [5.697, 0.655, 22.65], [3.923, 0.805, 26.666], [2.173, 8.546, 24.904], [3.921, 1.913, 23.04], [5.673, 6.022, 24.71], [0.437, 8.32, 21.437], [3.922, 2.18, 25.195], [9.172, 3.291, 24.906], [5.672, 4.765, 26.291], [7.419, 3.615, 26.721], [3.921, 7.432, 25.193], [9.205, 5.602, 22.667], [7.421, 8.863, 26.718], [3.746, 8.308, 21.279], [2.177, 7.047, 21.093], [0.424, 3.612, 26.721], [5.647, 4.46, 21.008], [5.673, 10.014, 26.295], [9.174, 8.542, 24.903], [0.42, 6.053, 26.671], [9.122, 0.401, 22.59], [0.371, 9.844, 22.9], [9.176, 6.015, 24.71], [2.16, 0.48, 22.542], [2.167, 6.02, 24.712], [3.923, 3.615, 26.721], [3.952, 4.628, 22.805], [0.608, 3.199, 21.322], [0.422, 7.426, 25.196], [8.667, 1.458, 20.718], [5.645, 5.846, 22.572], [0.479, 7.12, 23.091], [0.423, 8.862, 26.722], [7.422, 6.056, 26.662], [7.35, 4.642, 22.834], [2.172, 4.764, 26.294], [7.421, 2.178, 25.196], [2.053, 9.557, 21.085], [3.874, 7.171, 23.056], [0.423, 2.177, 25.195], [5.672, 3.297, 24.9], [4.017, 8.983, 19.277], [4.528, 9.851, 16.675], [0.515, 4.58, 22.879], [5.675, 0.771, 24.714], [9.172, 4.763, 26.295], [0.42, 0.803, 26.666], [4.064, 4.77, 16.835], [9.623, 10.216, 18.463], [5.038, 7.044, 17.838], [3.939, 3.104, 19.145], [6.727, 7.108, 17.702], [4.359, 2.112, 16.415], [10.033, 7.342, 16.582], [7.606, 1.368, 18.156], [9.276, 3.982, 18.496], [9.73, 5.612, 18.643], [7.124, 8.484, 16.812], [4.635, 4.441, 12.825], [5.403, 2.693, 11.189], [3.32, 9.618, 17.793], [4.106, 9.91, 22.459], [9.963, 1.854, 12.474], [9.26, 9.491, 21.018], [2.047, 8.495, 17.121], [3.564, 3.26, 17.401], [0.015, 2.979, 19.258], [7.035, 9.718, 19.672], [0.396, 7.965, 19.265], [5.687, 1.876, 21.079], [9.272, 6.946, 21.203], [1.634, 5.854, 17.704], [5.583, 5.477, 14.196], [7.694, 3.72, 19.208], [0.773, 7.29, 17.707], [2.639, 0.588, 18.196], [2.701, 1.511, 14.079], [2.208, 1.846, 21.109], [7.49, 7.179, 19.304], [1.911, 3.135, 17.088], [8.305, 0.347, 19.277]]}, "structure_after_r2SCAN": {"cell_angstrom": [10.5, 10.5, 32.0], "elements": "O Si O O O O O O O O O O O Si Si Si O O Si Si O O O O Si Si O Si Si O Si O Si O O O O Si O Si Si O O O Si O O O O O Si O O O O O O O Si O Si O Si O O Si Si Si Si O O O O Hf O O O Hf O O O Hf O O Hf O O Hf Hf O O Hf O O O O Hf O O O O Hf Hf O Hf O Hf Hf O Hf O O O Hf O O Hf O O Hf O O O Hf Hf O Hf O O O O Hf Hf O O Hf O O O O O Hf O O O O O Tc O O O Tc O O O O Tc O O O O Tc O O O O O O Te O Tc O Te O O O Tc", "tags": "100110001110111100110010000011100110110001111101011010011110000111001100121121222111221122211111122121222221211212221121221121112212211221112221111111111111111111111111111111111", "positions_angstrom": [[7.978, 8.922, 12.21], [8.002, 7.991, 6.163], [7.133, 3.147, 7.534], [7.832, 6.649, 9.64], [1.064, 5.701, 10.606], [8.863, 3.274, 5.626], [6.727, 7.056, 5.777], [1.797, 2.548, 8.613], [9.911, 7.157, 12.099], [6.896, 6.142, 13.034], [3.306, 6.782, 11.135], [3.029, 1.208, 6.699], [-0.034, 9.749, 12.197], [6.715, 9.804, 11.805], [9.612, 3.312, 11.844], [3.008, 7.129, 12.727], [7.755, 9.486, 5.502], [6.931, 1.698, 5.278], [4.808, 4.241, 11.249], [3.973, 9.731, 12.38], [6.109, 5.636, 7.91], [7.339, 0.576, 7.638], [10.279, 3.349, 10.36], [2.779, 5.827, 8.515], [5.842, 5.8, 6.322], [6.678, 1.872, 8.405], [9.803, 2.257, 8.082], [6.895, 0.259, 6.079], [4.882, 9.194, 9.627], [1.663, 6.303, 13.112], [0.444, 5.936, 12.103], [10.271, 7.116, 8.294], [10.006, 3.238, 6.764], [1.881, 0.947, 14.854], [1.966, 0.972, 12.125], [5.298, 10.439, 6.081], [5.781, 5.234, 10.444], [6.935, 2.214, 11.346], [10.113, 4.796, 7.21], [2.876, 5.554, 6.915], [8.895, 7.682, 8.953], [7.369, 1.94, 9.826], [7.994, 3.302, 11.914], [6.304, 9.799, 10.206], [9.443, 8.616, 11.656], [4.152, 0.646, 13.24], [8.03, 8.326, 7.748], [3.34, 4.255, 10.54], [1.516, 6.285, 6.33], [5.478, 9.177, 12.633], [0.41, 0.707, 11.736], [4.183, 9.732, 8.247], [7.011, 0.852, 12.195], [0.881, 2.665, 6.114], [4.234, 6.1, 6.192], [9.393, 8.744, 10.044], [2.809, 8.743, 12.898], [3.814, 9.71, 10.756], [2.614, 5.666, 10.131], [3.01, 3.944, 6.722], [10.464, 6.344, 6.871], [6.355, 4.455, 5.507], [4.367, 0.51, 7.285], [10.21, 4.589, 12.62], [0.341, 0.86, 10.124], [6.254, 6.329, 9.365], [2.219, 2.569, 7.033], [7.271, 3.165, 5.922], [0.339, 2.255, 9.306], [5.264, 7.627, 9.402], [9.401, 7.14, 5.864], [5.075, 1.674, 8.187], [7.808, 5.541, 20.329], [7.761, 11.477, 25.352], [6.087, 3.382, 22.096], [5.843, 11.316, 21.532], [4.26, 10.014, 23.958], [6.177, 9.632, 20.22], [0.76, 2.236, 23.772], [0.761, 4.762, 23.96], [6.011, 2.27, 25.727], [2.535, 4.66, 20.366], [7.92, 5.025, 15.994], [4.219, 8.883, 20.251], [6.01, 8.895, 24.248], [2.509, 7.521, 25.719], [0.811, 5.833, 20.1], [0.804, 7.199, 21.678], [0.761, 11.479, 25.353], [2.512, 10.329, 25.779], [7.759, 2.231, 23.769], [5.877, 4.753, 20.382], [4.196, 6.878, 13.761], [-1.154, 3.324, 21.945], [6.102, 7.352, 15.819], [6.054, 8.621, 22.069], [4.301, 2.12, 21.712], [2.511, 2.271, 25.723], [0.761, 10.012, 23.961], [2.522, 3.38, 22.112], [4.261, 7.488, 23.766], [-0.976, 9.807, 20.447], [2.51, 3.646, 24.252], [7.76, 4.757, 23.963], [4.261, 6.23, 25.348], [6.008, 5.081, 25.778], [2.509, 8.897, 24.25], [7.795, 7.104, 21.711], [6.01, 10.329, 25.775], [2.341, 9.779, 20.333], [0.766, 8.526, 20.144], [-0.988, 5.078, 25.778], [4.235, 5.934, 20.083], [4.262, 11.48, 25.352], [7.762, 10.008, 23.96], [-0.992, 7.519, 25.728], [7.714, 1.872, 21.651], [-1.034, 11.317, 21.928], [7.764, 7.48, 23.767], [0.764, 1.935, 21.599], [0.755, 7.485, 23.769], [2.511, 5.08, 25.778], [2.546, 6.107, 21.899], [-0.793, 4.681, 20.42], [-0.99, 8.892, 24.253], [7.225, 2.945, 19.795], [4.24, 7.317, 21.636], [-0.951, 8.605, 22.124], [-0.989, 10.328, 25.78], [6.01, 7.522, 25.719], [5.948, 6.122, 21.897], [0.76, 6.229, 25.351], [6.009, 3.644, 24.253], [0.664, 11.03, 20.134], [2.461, 8.646, 22.115], [-0.989, 3.643, 24.252], [4.26, 4.763, 23.958], [2.764, 10.387, 18.384], [3.978, 11.74, 16.365], [-0.898, 6.066, 21.954], [4.263, 2.237, 23.771], [7.761, 6.228, 25.352], [-0.992, 2.268, 25.724], [2.919, 6.371, 16.255], [8.148, 11.723, 17.519], [3.897, 9.022, 16.355], [2.563, 4.488, 18.279], [5.578, 8.815, 16.542], [3.33, 3.729, 15.58], [9.302, 8.527, 15.645], [6.123, 2.879, 17.254], [7.907, 5.453, 17.617], [8.332, 7.071, 17.742], [6.321, 10.128, 15.814], [4.599, 4.488, 12.825], [5.415, 2.738, 11.224], [2.449, 11.183, 16.829], [2.709, 11.382, 21.515], [10.094, 1.892, 12.494], [7.838, 10.983, 20.06], [1.161, 9.756, 16.42], [2.392, 4.807, 16.544], [-1.349, 4.445, 18.364], [5.569, 11.239, 18.795], [-0.953, 9.528, 18.266], [4.293, 3.353, 20.159], [7.84, 8.432, 20.215], [0.488, 7.258, 17.365], [5.6, 5.606, 14.121], [6.29, 5.208, 18.266], [-0.181, 8.711, 16.945], [1.578, 2.017, 17.333], [2.793, 1.897, 13.553], [0.797, 3.322, 20.206], [6.026, 8.761, 18.245], [0.789, 4.666, 16.067], [6.844, 1.848, 18.346]]}, "run_times": ["melt and quench of 2 cells with the learned potential PET-MAD, 64 runs (177 atoms): 2,347 to 5,969 s each on 4 vCPUs (AMD EPYC, Intel Xeon).", "r²SCAN relaxation, 125 runs (177 atoms): 145 to 1,381 s each on 16 vCPUs (AMD EPYC, Intel Xeon).", "HSE06 single point, 3 runs (177 atoms): 746 to 1,164 s each on 16 vCPUs (AMD EPYC)."]}